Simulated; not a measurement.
{"formula": "Ba3Sc2TeO9", "space_group": "P6_3mc", "property": "electric field gradients and quadrupole couplings", "method": {"name": "r²SCAN", "program": "dft", "known_error": "In our tests on 74 crystals, 83 quadrupole couplings of various elements lay typically 10% from the measured ones, and within 25% four times in five, though small ones can be far off."}, "notes": ["The gradients are for atoms at rest. Vzz is the tensor's principal value of largest size. A coupling is the size of eQVzz/h, for the isotope's tabulated quadrupole moment Q (Stone, IAEA, INDC(NDS)-0833, 2021). A site's number counts its element's sites in the structure's order.", "Spin–orbit coupling is left out, which can move the gradients at and beside Te. In our tests it moved some heavy elements' by next to nothing, and Bi's in Bi₂Se₃ by over half.", "The remaining notes are on the crystal's structure and ground state.", "The gap in r²SCAN is typically 20 to 30% too narrow, by our tests."], "structure": {"cell": {"a": 5.89, "c": 14.598}, "sites": [["Ba", "2a", 0, 0, 0], ["Ba", "2b", "1/3", "2/3", 0.1515], ["Ba", "2b", "1/3", "2/3", 0.836], ["Sc", "2a", 0, 0, 0.2405], ["Sc", "2b", "1/3", "2/3", 0.5986], ["Te", "2b", "1/3", "2/3", 0.4018], ["O", "6c", 0.1631, 0.8369, 0.6629], ["O", "6c", 0.1765, 0.8235, 0.3286], ["O", "6c", 0.4838, 0.5162, 0.4839]], "relaxed_in": "r²SCAN", "starting_structure": "a guess, made by putting other elements into another crystal's structure, and relaxing or resizing it with learned potentials"}, "values": {"sites": {"Ba1": {"Vzz_1e21_V_per_m2": 1.27, "asymmetry": 0.0, "isotope": "137Ba", "quadrupole_coupling_size_MHz": 7.27, "highest_NQR_line_MHz": 3.63}, "Ba2": {"Vzz_1e21_V_per_m2": 7.07, "asymmetry": 0.0, "isotope": "137Ba", "quadrupole_coupling_size_MHz": 40.3, "highest_NQR_line_MHz": 20.2}, "Ba3": {"Vzz_1e21_V_per_m2": -0.49, "asymmetry": 0.0, "isotope": "137Ba", "quadrupole_coupling_size_MHz": 2.78, "highest_NQR_line_MHz": 1.39}, "Sc1": {"Vzz_1e21_V_per_m2": 0.57, "asymmetry": 0.0, "Vzz_axis": "along c", "isotope": "45Sc", "quadrupole_coupling_size_MHz": 3.01, "highest_NQR_line_MHz": 0.646}, "Sc2": {"Vzz_1e21_V_per_m2": 1.19, "asymmetry": 0.0, "Vzz_axis": "along c", "isotope": "45Sc", "quadrupole_coupling_size_MHz": 6.3, "highest_NQR_line_MHz": 1.35}, "Te": {"Vzz_1e21_V_per_m2": -1.21, "asymmetry": 0.0}, "O1": {"Vzz_1e21_V_per_m2": -1.58, "asymmetry": 0.01, "isotope": "17O", "quadrupole_coupling_size_MHz": 0.979, "highest_NQR_line_MHz": 0.294}, "O2": {"Vzz_1e21_V_per_m2": 10.6, "asymmetry": 0.0, "isotope": "17O", "quadrupole_coupling_size_MHz": 6.58, "highest_NQR_line_MHz": 1.97}, "O3": {"Vzz_1e21_V_per_m2": 10.2, "asymmetry": 0.15, "isotope": "17O", "quadrupole_coupling_size_MHz": 6.29, "highest_NQR_line_MHz": 1.88}}}, "ground_state": {"method": "r²SCAN", "program": "dft", "energy_above_hull_meV_per_atom": 0, "magnetic_order": "none"}, "run_times": {"this_property": ["r²SCAN single point with electric field gradients (30 atoms, 147 k-points): 12 s on 16 vCPUs (AMD EPYC)."]}}